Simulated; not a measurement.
{"formula": "CaNiSb", "space_group": "Pnma", "property": "Mössbauer parameters", "of": {"nucleus": "121Sb"}, "method": {"name": "r²SCAN", "program": "dft", "known_error": "In our tests its isomer shifts missed 16 measured ones by 0.5 mm/s on average, and its quadrupole couplings missed 83 measured ones of various elements, three of them Sb's, by 10% in the median."}, "notes": ["The parameters are for atoms at rest. Velocities are for the γ ray of 37.13 keV. The coupling is eQVzz, for the ground level's tabulated quadrupole moment Q of −543 mb (Stone, IAEA, INDC(NDS)-0833, 2021).", "The isomer shift is against InSb, from the density at the nucleus by a straight line that is fitted to the measured shifts of 16 sites. In our tests that line put InSb itself at +0.47 mm/s, and not at zero. How well it ranks similar crystals hasn't been tested.", "Spin–orbit coupling is left out, which can move the gradients at and beside Sb. In our tests it moved some heavy elements' by next to nothing, and Bi's in Bi₂Se₃ by over half."], "structure": {"cell": {"a": 7.335, "b": 4.458, "c": 7.558}, "sites": [["Ca", "4c", 0.0112, 0.25, 0.1987], ["Ni", "4c", 0.3247, 0.25, 0.9195], ["Sb", "4c", 0.1942, 0.25, 0.5936]], "relaxed_in": "r²SCAN", "starting_structure": "a calculated one from the Open Quantum Materials Database"}, "values": {"sites": {"Sb": {"isomer_shift_mm_per_s": 1.84, "quadrupole_coupling_mm_per_s": -3.3, "Vzz_1e21_V_per_m2": 7.53, "asymmetry": 0.2, "Vzz_axis": "at 74° to its shortest bond (to Ni)"}}}, "ground_state": {"method": "r²SCAN", "program": "dft", "energy_above_hull_meV_per_atom": 15, "magnetic_order": "none"}, "notes_on_the_results": {"notes": ["By Löwdin's projections, Sb's valence shell holds 1.55 s and 3.96 p electrons, of which the p orbital along the axis of Vzz holds 1.28 electrons, and the two across it 1.34 each on average. These counts move charge from anions to cations, so they compare only between sites with like neighbours, and to about 0.03 electron. In our tests an imbalance of under 0.2 electron followed the gradient poorly. In a few test crystals an s electron was worth about −19 mm/s of shift, and a p electron +1."]}, "run_times": {"this_property": ["r²SCAN single point with electric field gradients (12 atoms, 720 k-points): 24 s on 16 vCPUs (AMD EPYC).", "r²SCAN single point with electric field gradients (12 atoms, 350 k-points): 35 s on 4 vCPUs (AMD EPYC).", "r²SCAN single point (12 atoms, 350 k-points): 58 s on 4 vCPUs (AMD EPYC).", "Together these used 13 vCPU-minutes."]}}